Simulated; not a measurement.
{"formula": "CoSi", "space_group": "P2_13", "property": "dilute substitutional solute", "of": {"solute": "Y"}, "method": {"name": "r²SCAN supercell, relaxed in a fixed cell and corrected for its strain", "program": "dft", "known_error": "In pure non-magnetic metals, plain r²SCAN missed 22 measured heats of solution by 0.13 eV on average and up to 0.5, 32 changes of volume by 0.6 Å³ and up to 3.8, with transition metals' the worst, and 18 bindings with a vacancy by 0.07 eV and up to 0.2, and all three heats at saturation were 0.3 to 0.7 eV too high; no compound was checked."}, "notes": ["One atom of Y took the place of one of Si or Co in a supercell of 72 atoms that repeats every 9.8 Å, and the atoms were relaxed in the fixed cell. Each of two unlike sites was calculated.", "No site between the atoms was calculated. Each relaxation kept its starting symmetry, so a lower form with less would have been missed. Zero-point motion and the entropy of vibrations are left out."], "caution": "Some of these results are doubtful; see the notes after them.", "values": {"replaces": "Si", "heat_of_solution_from_its_element_eV": 2.52, "chemical_potential_of_the_replaced_atom_for_that_heat_from_its_element_eV": -0.96, "heat_of_solution_at_saturation_eV": 4.41, "change_of_volume_Å3_per_solute_atom": 15.6}, "structure": {"cell": {"a": 4.383}, "sites": [["Co", "4a", 0.1043, 0.1043, 0.1043], ["Si", "4a", 0.4064, 0.4064, 0.4064]], "relaxed_in": "r²SCAN", "starting_structure": "a measured one from the Crystallography Open Database"}, "ground_state": {"method": "r²SCAN", "program": "dft", "energy_above_hull_meV_per_atom": 0, "magnetic_order": "none"}, "notes_on_the_results": {"notes": ["Its heat of solution on Si is 2.52 eV, counted from hcp Y (space group P6_3/mmc, ferromagnetic in r²SCAN, unlike the real metal; the moments lower it by about 40 meV per atom). That is for the growth of the host that favours the solute most, with a chemical potential, counted from the element at 0 K, of −0.96 eV for Si, in equilibrium with elemental Co. It would be 4.48 eV on Co, in the growth that favours each. At saturation the heat on Si is 4.41 eV, with chemical potentials, counted from the elements at 0 K, of −1.89 eV for Y and −0.96 eV for Si, in equilibrium with elemental Co and solid YCo₂Si₂ from the Materials Project. The higher that is, the less dissolves.", "Relaxing moves the nearest atoms: 7 Co by 0.17 Å outwards on average; 6 Si by 0.06 Å outwards on average. By the cell's stress and the host's bulk modulus, each atom of Y would swell the crystal by 15.6 Å³, or 148% of a mean atom's volume. For the fixed cell's strain, 0.16 eV has been taken off its energy there. For so large a misfit, larger cells changed the heats by up to 0.2 eV in our tests. No moment was put on the solute.", "The remaining notes are on the crystal's structure and ground state.", "Learned potentials relaxed some other structures of this formula and put them higher, and DFT didn't calculate them, so one may still be lower."]}, "run_times": {"this_property": ["Choice of a supercell: 2 s on 16 vCPUs (AMD EPYC).", "r²SCAN single point, 3 runs (8 atoms, 1,944 k-points): 4 s each on one H100 GPU, summing to 11 s.", "r²SCAN single point, 4 runs (72 atoms): from 3.0 min (3×3×3 k-mesh, spin-polarised) to 6.5 min (6×6×6 k-mesh) on 16 vCPUs (AMD EPYC), summing to 19 min.", "r²SCAN relaxation in a fixed cell, 4 runs (72 atoms, 3×3×3 k-mesh): from 78 s (4 steps) to 2.5 min (7 steps) on 16 vCPUs, summing to 7.2 min.", "Together these used 7.0 vCPU-hours and 11 s of an H100.", "Its runs, timed or not, include those on the perfect crystal, but not any shared ones behind its elements' energies and its competing phases."]}}